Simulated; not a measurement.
{"formula": "Na4Y3MoO8", "space_group": "R-3m", "property": "magnetic ground state among collinear orders", "method": {"name": "r²SCAN+U (U = 2.7 eV on Mo)", "program": "dft", "known_error": "On oxides and halides with a U in our tests, it told rightly whether a magnet has a net moment or is an antiferromagnet in 158 of 184, missed measured ordered moments by 0.3 μB on average, and gave an order to 10 of 11 that really have none. Its competing phases and elements may have used any of our builds. Put on one zero, their energies agreed within 0.13 meV per atom in nine of ten, but about one magnetic run in fifty ended in another state."}, "notes": ["The moments are spins alone, and a site's is that within a sphere whose radius is about 0.4 of its atom's shortest bond. That holds only a third to three quarters of a 4d or 5d ion's spin.", "A label such as O2 counts that element's sites, in the structure's order.", "The gap in r²SCAN+U may be too narrow, but a U on Mo or W can also open a gap in a crystal that is really a metal."], "caution": "Some of these results are doubtful; see the notes after them.", "structure": {"cell": {"a": 6.684, "c": 16.432}, "sites": [["Na", "3a", 0, 0, 0], ["Na", "9e", 0.5, 0, 0], ["Y", "9d", 0.5, 0, 0.5], ["Mo", "3b", 0, 0, 0.5], ["O", "6c", 0, 0, 0.238], ["O", "18h", 0.1622, 0.8378, 0.5711]], "relaxed_in": "r²SCAN+U (U = 2.7 eV on Mo)", "starting_structure": "a calculated one from the Alexandria database"}, "values": {"magnetic_order": "antiferromagnetic", "kind_of_order_is_decided_in_this_method": true, "net_moment_μB_per_formula_unit": 0.0, "site_moments_μB": {"Mo": [1.85, -1.85], "O2": [0.03, -0.03]}, "list_of_orders": [{"order": "the ground state's order (spins opposed in 2/3 of the Mo–Mo pairs at 6.68 Å and 2/3 at 6.70 Å)", "energy_meV_per_magnetic_atom": -2.3}, {"order": "spins opposed in 2/3 of the Mo–Mo pairs at 6.68 Å and 1/3 at 6.70 Å", "energy_meV_per_magnetic_atom": -2.0}, {"order": "spins opposed in none of the Mo–Mo pairs at 6.68 Å and all at 6.70 Å", "energy_meV_per_magnetic_atom": -0.9}, {"order": "parallel spins", "energy_meV_per_magnetic_atom": 0}]}, "ground_state": {"method": "r²SCAN+U", "program": "dft", "energy_above_hull_meV_per_atom": 26}, "notes_on_the_results": {"notes": ["By their coarse meshes of k-points, the list's energies can be several meV off.", "Spins are opposed in 2/3 of the Mo–Mo pairs at 6.68 Å and in 2/3 at 6.70 Å. The spins form alternating (012) layers, 4.7 Å apart. With its spins parallel, the net moment is 3.00 μB per formula unit, which counts the spin outside the spheres too.", "This is the lowest state found from five collinear starts. The list's distances and energies, per Mo, are from rougher runs with fewer k-points, on the structure relaxed from parallel spins. With the full k-points, and relaxed only where that promised a gain, this state lies 2.3 meV per Mo below parallel spins. Relaxing this order promised next to no gain, so its structure is the one to which the parallel start relaxed. The list leaves out the state without moments, which lies at +2847."]}}